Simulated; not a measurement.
{"formula": "CrPt6Al", "space_group": "P4/mmm", "property": "plasma frequency and Fermi velocity", "method": {"name": "r²SCAN", "program": "The DFT code and BoltzTraP2 26.3.1", "known_error": "In our tests on 28 metals, its plasma frequencies missed the measured ones by 13% in the median and were mostly too high, most of all in the magnets Fe and FeSn, at 1.7 and 2.6 times the measured."}, "notes": ["BoltzTraP2 interpolated the bands from 1092 irreducible k-points. The sums over the Fermi surface are at 300 K, without spin–orbit coupling. The plasma frequency is Drude's, unscreened. All electrons are taken to have one mean free path λ, which isn't calculated. Correlations that make electrons heavier are left out.", "These are the figures of the magnetic order that is given, and can change much with that order.", "The remaining notes are on the crystal's structure and ground state.", "r²SCAN puts the magnetic metals Cr, Fe and Co too low in energy beside many of their compounds, so one that has been made can seem unstable, most of all where that element is among its competing phases.", "r²SCAN can give a metal moments that are too large, or that the real one lacks, and can choose the wrong order."], "structure": {"cell": {"a": 3.897, "c": 7.786}, "sites": [["Cr", "1a", 0, 0, 0], ["Pt", "1c", 0.5, 0.5, 0], ["Pt", "1d", 0.5, 0.5, 0.5], ["Pt", "4i", 0, 0.5, 0.2518], ["Al", "1b", 0, 0, 0.5]], "relaxed_in": "r²SCAN", "starting_structure": "a calculated one, made by putting other elements into a structure from the Materials Project or the Crystallography Open Database and relaxing it with the learned potential PET-OMat"}, "values": {"plasma_frequency_eV": 4.6, "rms_fermi_velocity_1e5_m_per_s": 3.29, "resistivity_times_mean_free_path_1e-16_ohm_m2": 8.93, "lowest_plasma_frequency_eV": 4.34, "highest_plasma_frequency_eV": 4.72, "resistivity_times_mean_free_path_along_best_axis_1e-16_ohm_m2": 8.47, "resistivity_times_mean_free_path_along_worst_axis_1e-16_ohm_m2": 10.0, "spin_polarisation_of_current_percent": -7}, "ground_state": {"method": "r²SCAN", "program": "dft", "energy_above_hull_meV_per_atom": 17, "magnetic_order": "ferromagnetic"}, "notes_on_the_results": {"notes": ["The plasma frequency is 4.72 eV in the ab plane and 4.34 along c, with a root mean square of 4.60.", "The resistivity times λ is 8.47 × 10⁻¹⁶ Ω m² in the ab plane and 10.0 along c, with a harmonic mean of 8.93.", "The mean plasma frequency is 3.13 eV for the majority spin and 3.37 eV for the minority spin, which add in squares. In these sums the two spins have 0.79 and 0.32 states per eV and atom, with root-mean-square velocities of 2.65 and 4.49 × 10⁵ m/s. With one relaxation time, the current's spin polarisation is 7%, in favour of the minority spin."]}, "run_times": {"this_property": ["r²SCAN single point with band energies, 8 runs (8 atoms, 1,024 k-points, spin-polarised): from 12 s (bands at 175 k-points) to 28 s (bands at 405 k-points) on 16 vCPUs (AMD EPYC), summing to 2.8 min.", "BoltzTraP2, band interpolation and Boltzmann transport, 4 runs (8 atoms, 18 bands): from 9 s (72 irreducible k-points) to 25 s (1,092 irreducible k-points) on 4 vCPUs (AMD EPYC), summing to 54 s.", "Together these used 49 vCPU-minutes."]}}